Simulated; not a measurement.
{"material": "amorphous SiO₂/largely crystalline HfO₂ with an oxide layer of Li, at 3.6×10¹⁴ cations/cm²", "family": "thinner and thicker dipole layers between amorphous silica and largely crystalline hafnia", "design": {"dopant": "Li", "codopant": null, "share": 50, "cations": 4}, "added_cations_1e14_per_cm2": {"Li": 3.63}, "method": "Learned potentials made this structure. NEP89 quenched the two films, and PET-MAD relaxed them, and then, with every mass set to 25 u, melted the middle of the stack at 5000 K, held it at 3200 K for 4.5 ps, cooled it to 1400 K in 9 ps and then to 100 K, and relaxed it. r²SCAN at 500 eV (PAW, Γ point, dipole correction) then relaxed it for up to 12 steps, towards 0.12 eV/Å. Atoms tagged 0 stayed where the potentials put them, and those tagged 2 moved as one body. The undoped stacks' and crystalline oxides' values were calculated beforehand in the DFT code, with the same PAW files. A threshold shift is the vacuum step of a blank, which is the same stack with a layer of HfO₂, less this stack's. The blank's layer has as many cations as this one. What HSE06 adds to the blank is taken from a blank with eight. No cell was tested for whether bonds still join the silica to the hafnia.", "check_against_measurements": "At this dose the method failed its check. With La, Al and Y, mean shifts from the blank were 0.165 V off, where predicting no shift gives 0.166, though the three came out in the measured order. From the stack with no layer, which wasn't the check's zero, they were 0.05 V off. The measured values were interpolated or scaled from other doses, and the other elements and quantities are unchecked at this one. No measured shift was compared for Li.", "limits": "There is no silicon channel, gate metal or fixed charge, and the layer was put at the interface by hand. The potentials have no explicit long-range electrostatics. PET-MAD's energies favour large dipoles more than r²SCAN's do, so it probably exaggerates differences between layers. The slab's free faces can set its gap. The melt's height is fixed by an assumed volume for each oxide, which the added thickness mostly repeats.", "note": "This is one small glass. Its step scatters from glass to glass by 0.6 to 1.2 V, depending on the layer, so only the mean of many is a prediction. A state's shares are as the DFT code divides it among the atoms, and another division would give other shares.", "zero_of_the_shifts": "The blank only adds HfO₂ to HfO₂, which should shift nothing, yet its vacuum step lies 0.21 ± 0.05 V from that of the stack with no layer, for an unknown cause. So the zero of these shifts is unsure by about that much, and those from the blank were mostly more negative than the measured ones.", "threshold_shift_of_all_cells_V": {"mean": -0.721, "standard_error": 0.085, "cells": 127, "mean_from_the_stack_with_no_layer": -0.509}, "r2SCAN": {"vacuum_step_hafnia_less_silica_eV": -0.475, "slab_gap_eV": 4.142, "highest_filled_state_shares": {"Si": 0.01, "O": 0.94, "Hf": 0.04, "Li": 0.01}, "lowest_empty_state_shares": {"Si": 0.0, "O": 0.41, "Hf": 0.59, "Li": 0.0}, "threshold_shift_V": -0.881, "largest_force_left_eV_per_angstrom": 0.081, "dopants": {"Li": {"effective_coordination_number": 2.17, "oxygen_bond_angstrom": 1.925, "share_of_its_oxygens_on_Si": 0.89, "share_of_its_oxygens_on_Hf": 0.33}}, "Si_O_Si_bridges": 40, "oxygens_on_one_Si": 16, "O_O_bonds": 0}, "structure_from_the_learned_potentials": {"cell_angstrom": [10.5, 10.5, 27.0], "elements": "Si Si O O O O Si Si O Si Si Si O O Si O O O O O Si Si Si O Si Si O O Si Si O Si O O O O O Si Si O O O O O O O O O O O Si O Si O O O Si O O O Si O O O O O O O O Si Si O O O O O O O O Hf Hf O Hf Hf O O Hf O O Hf Hf O O O Hf O O O O O O O Hf O O Hf Hf Hf Hf O O Hf Hf O O O Hf Hf O O O O O O Hf O O Hf Hf O O O O Hf O O Hf O O O Hf O Hf O Li O Li O Li Li", "tags": "010100010111011111010101011000001110111100011011101101011010000110011010122222112222222112211212121211111112222112212221112122121212211111221111111111", "positions_angstrom": [[0.085, 1.847, 6.279], [1.168, 8.269, 9.366], [5.733, 1.923, 8.942], [1.649, 3.132, 11.683], [9.48, 2.924, 5.648], [9.494, 8.159, 6.219], [8.336, 3.964, 6.275], [0.591, 7.211, 13.592], [6.788, 7.422, 5.99], [3.264, 3.313, 11.401], [6.889, 2.118, 10.086], [9.016, 1.606, 13.653], [6.843, 3.628, 5.7], [3.906, 4.646, 12.077], [3.607, 8.749, 11.006], [10.052, 2.33, 14.68], [9.076, 8.486, 15.712], [6.523, 0.843, 11.13], [8.656, 5.58, 6.171], [8.862, 10.42, 13.636], [0.212, 9.227, 6.57], [0.009, 3.228, 11.536], [4.4, 2.756, 8.547], [9.692, 1.927, 12.167], [8.275, 7.118, 6.651], [8.731, 7.525, 9.773], [2.027, 8.933, 10.604], [4.267, 8.167, 5.208], [3.259, 9.254, 5.958], [3.869, 7.798, 8.326], [1.657, 8.867, 5.847], [5.261, 3.991, 5.961], [7.524, 5.586, 12.881], [8.436, 6.134, 10.583], [9.647, 7.049, 12.831], [4.216, 2.88, 5.336], [4.561, 8.044, 9.787], [5.032, 0.724, 11.817], [7.05, 6.449, 14.201], [3.543, 3.312, 9.798], [1.594, 2.156, 5.73], [10.28, 0.24, 6.083], [2.362, 7.375, 8.754], [4.009, 8.099, 12.416], [0.914, 8.788, 13.843], [8.092, 7.309, 8.271], [8.32, 1.622, 9.434], [7.499, 2.15, 13.897], [6.878, 3.492, 10.801], [3.715, 9.208, 7.529], [8.928, 5.804, 12.073], [8.057, 8.822, 10.388], [5.203, 6.975, 5.887], [5.45, 6.565, 13.947], [8.313, 3.641, 7.856], [6.85, 10.098, 15.33], [8.175, 9.342, 14.712], [0.012, 2.103, 7.881], [10.375, 7.49, 9.885], [4.516, 6.73, 7.327], [3.172, 1.799, 6.007], [5.078, 5.465, 5.262], [3.427, 1.845, 7.618], [9.906, 4.528, 12.308], [10.115, 3.432, 9.981], [3.462, 0.288, 5.451], [4.916, 3.97, 7.574], [5.274, 0.047, 13.267], [4.185, 2.083, 11.992], [9.313, 2.744, 8.749], [10.458, 1.563, 16.11], [0.502, 9.185, 8.189], [5.976, 1.64, 16.727], [4.276, 4.356, 19.979], [1.799, 2.6, 21.737], [4.608, 6.105, 21.791], [9.858, 2.598, 21.792], [1.799, 6.103, 21.738], [4.065, 10.306, 15.601], [0.398, 4.173, 17.988], [3.165, 9.602, 20.264], [7.048, 9.604, 21.736], [5.753, 7.851, 21.366], [0.502, 4.348, 21.366], [4.276, 0.853, 19.98], [1.748, 7.853, 19.778], [0.501, 7.849, 21.365], [1.716, 6.541, 12.646], [4.376, 2.694, 14.892], [0.504, 0.848, 21.367], [8.416, 9.601, 20.264], [0.465, 6.254, 17.831], [5.737, 7.816, 16.23], [9.528, 0.85, 19.979], [3.965, 3.822, 16.451], [6.998, 7.849, 19.778], [3.566, 2.425, 17.972], [1.799, 9.601, 21.737], [1.113, 8.426, 16.79], [7.05, 6.104, 21.738], [9.433, 4.289, 16.683], [3.478, 9.389, 18.128], [7.587, 4.612, 17.36], [3.259, 5.283, 15.113], [3.263, 7.84, 15.0], [1.967, 9.454, 15.368], [2.089, 6.469, 16.526], [3.164, 6.105, 20.264], [5.751, 0.851, 21.366], [4.607, 9.602, 21.791], [7.046, 2.601, 21.736], [5.141, 8.679, 14.595], [9.676, 7.862, 17.508], [9.859, 6.099, 21.789], [1.748, 4.352, 19.781], [7.702, 5.733, 15.451], [8.415, 2.599, 20.265], [8.415, 6.1, 20.264], [4.605, 2.605, 21.792], [9.08, 0.735, 16.312], [8.049, 2.646, 18.18], [0.409, 2.277, 17.466], [9.526, 4.347, 19.98], [5.908, 9.945, 18.008], [3.165, 2.604, 20.264], [6.998, 0.851, 19.78], [5.662, 4.567, 16.976], [5.75, 4.353, 21.367], [7.589, 0.717, 17.637], [6.996, 4.353, 19.781], [8.306, 6.327, 18.148], [1.748, 0.854, 19.779], [9.526, 7.85, 19.977], [5.11, 8.05, 18.03], [7.292, 8.122, 13.925], [3.601, 6.581, 17.924], [5.842, 1.428, 14.733], [2.054, 4.456, 17.001], [4.277, 7.854, 19.977], [9.858, 9.599, 21.791], [4.313, 0.613, 17.525], [0.576, 6.375, 14.988], [3.498, 6.156, 13.372], [8.618, 9.471, 18.212], [6.088, 4.637, 11.857], [4.21, 10.245, 10.862], [6.331, 9.284, 9.965], [1.263, 0.723, 15.672], [9.636, 5.063, 15.066], [8.546, 10.33, 11.339]]}, "structure_after_r2SCAN": {"cell_angstrom": [10.5, 10.5, 27.0], "elements": "Si Si O O O O Si Si O Si Si Si O O Si O O O O O Si Si Si O Si Si O O Si Si O Si O O O O O Si Si O O O O O O O O O O O Si O Si O O O Si O O O Si O O O O O O O O Si Si O O O O O O O O Hf Hf O Hf Hf O O Hf O O Hf Hf O O O Hf O O O O O O O Hf O O Hf Hf Hf Hf O O Hf Hf O O O Hf Hf O O O O O O Hf O O Hf Hf O O O O Hf O O Hf O O O Hf O Hf O Li O Li O Li Li", "tags": "010100010111011111010101011000001110111100011011101101011010000110011010122222112222222112211212121211111112222112212221112122121212211111221111111111", "positions_angstrom": [[0.085, 1.847, 6.279], [1.164, 8.274, 9.361], [5.733, 1.923, 8.942], [1.603, 3.216, 11.668], [9.48, 2.924, 5.648], [9.494, 8.159, 6.219], [8.336, 3.964, 6.275], [0.516, 7.4, 13.586], [6.788, 7.422, 5.99], [3.22, 3.399, 11.385], [6.882, 2.16, 10.092], [8.88, 1.774, 13.647], [6.843, 3.628, 5.7], [3.827, 4.75, 12.058], [3.594, 8.833, 10.97], [9.895, 2.53, 14.673], [8.955, 8.672, 15.726], [6.499, 0.91, 11.154], [8.656, 5.58, 6.171], [8.751, 10.585, 13.638], [0.212, 9.227, 6.57], [-0.042, 3.333, 11.53], [4.4, 2.756, 8.547], [9.609, 2.064, 12.176], [8.275, 7.118, 6.651], [8.724, 7.578, 9.764], [2.018, 8.996, 10.559], [4.267, 8.167, 5.208], [3.259, 9.254, 5.958], [3.869, 7.798, 8.326], [1.657, 8.867, 5.847], [5.261, 3.991, 5.961], [7.464, 5.713, 12.903], [8.364, 6.231, 10.604], [9.574, 7.187, 12.824], [4.216, 2.88, 5.336], [4.556, 8.094, 9.779], [4.99, 0.811, 11.802], [6.959, 6.621, 14.19], [3.536, 3.345, 9.784], [1.594, 2.156, 5.73], [10.28, 0.24, 6.083], [2.362, 7.375, 8.754], [3.975, 8.202, 12.388], [0.805, 8.986, 13.823], [8.092, 7.309, 8.271], [8.313, 1.645, 9.448], [7.349, 2.291, 13.864], [6.849, 3.549, 10.774], [3.715, 9.208, 7.529], [8.871, 5.922, 12.092], [8.082, 8.913, 10.337], [5.203, 6.975, 5.887], [5.363, 6.716, 13.949], [8.313, 3.641, 7.856], [6.732, 10.276, 15.331], [8.052, 9.521, 14.722], [0.012, 2.103, 7.881], [10.371, 7.49, 9.874], [4.516, 6.73, 7.327], [3.172, 1.799, 6.007], [5.078, 5.465, 5.262], [3.427, 1.845, 7.618], [9.872, 4.659, 12.272], [10.095, 3.482, 9.961], [3.462, 0.288, 5.451], [4.916, 3.97, 7.574], [5.176, 0.156, 13.26], [4.141, 2.169, 11.986], [9.313, 2.744, 8.749], [10.34, 1.774, 16.092], [0.502, 9.185, 8.189], [5.873, 1.828, 16.703], [4.149, 4.592, 19.983], [1.672, 2.837, 21.741], [4.481, 6.342, 21.794], [9.731, 2.834, 21.795], [1.673, 6.339, 21.741], [3.976, 10.536, 15.59], [0.298, 4.401, 17.994], [3.038, 9.839, 20.268], [6.921, 9.84, 21.739], [5.626, 8.088, 21.369], [0.375, 4.584, 21.37], [4.149, 1.09, 19.984], [1.621, 8.089, 19.782], [0.374, 8.085, 21.369], [1.65, 6.724, 12.652], [4.266, 2.919, 14.882], [0.377, 1.085, 21.37], [8.289, 9.838, 20.267], [0.356, 6.48, 17.828], [5.595, 8.017, 16.252], [9.401, 1.086, 19.983], [3.854, 4.047, 16.445], [6.872, 8.085, 19.782], [3.469, 2.652, 17.968], [1.672, 9.837, 21.741], [1.006, 8.658, 16.769], [6.923, 6.34, 21.742], [9.326, 4.533, 16.703], [3.371, 9.615, 18.123], [7.48, 4.828, 17.37], [3.165, 5.508, 15.115], [3.147, 8.05, 14.97], [1.859, 9.668, 15.346], [1.994, 6.698, 16.531], [3.038, 6.341, 20.268], [5.624, 1.088, 21.37], [4.48, 9.838, 21.794], [6.919, 2.837, 21.739], [5.03, 8.852, 14.604], [9.57, 8.089, 17.53], [9.732, 6.336, 21.792], [1.621, 4.588, 19.784], [7.597, 5.94, 15.463], [8.288, 2.835, 20.269], [8.289, 6.336, 20.267], [4.478, 2.841, 21.796], [8.976, 0.931, 16.322], [7.929, 2.867, 18.181], [0.299, 2.513, 17.432], [9.399, 4.584, 19.984], [5.802, 10.159, 18.028], [3.039, 2.84, 20.267], [6.871, 1.087, 19.783], [5.56, 4.766, 16.962], [5.624, 4.589, 21.371], [7.479, 0.94, 17.641], [6.869, 4.59, 19.785], [8.183, 6.559, 18.156], [1.621, 1.09, 19.783], [9.4, 8.087, 19.98], [5.021, 8.28, 18.062], [7.192, 8.292, 13.919], [3.497, 6.797, 17.936], [5.673, 1.594, 14.725], [1.949, 4.687, 17.002], [4.15, 8.09, 19.981], [9.731, 9.836, 21.794], [4.207, 0.835, 17.536], [0.492, 6.583, 14.99], [3.431, 6.288, 13.342], [8.51, 9.697, 18.22], [6.063, 4.723, 11.826], [4.201, 10.328, 10.817], [6.332, 9.366, 9.993], [1.144, 0.94, 15.624], [9.511, 5.354, 15.118], [8.523, 10.353, 11.425]]}, "run_times": ["melt and quench of 2 cells with the learned potential PET-MAD, 64 runs (150 atoms): 2,123 to 4,184 s each on 4 vCPUs (AMD EPYC, Intel Xeon).", "r²SCAN relaxation, 127 runs (150 atoms): 63 to 584 s each on 16 vCPUs (AMD EPYC, Intel Xeon).", "HSE06 single point, 4 runs (150 atoms): 293 to 664 s each on 16 vCPUs (AMD EPYC)."]}